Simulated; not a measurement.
{"step": "OOH* → O2* + H*", "face": "Pt(111)", "about": "Part of a network of reactions for the thermal atomic layer deposition of Pt on itself. The slab was cut from the crystal at rev-vdW-DF2's lattice (a = 3.954 Å), and is 6.8 Å thick, with its lowest 50% of atoms held. In rev-vdW-DF2's tests of this slab with Cl, CO and an adatom, a finer k-mesh than the energies' moved an energy of adsorption by up to 0.02 eV (1.5%), a wider cell (where the site was the same) by 0.03 eV (1.7%), and more held layers by 0.04 eV (2.7%), where the percentages are of those energies' mean size.", "method": "Plane-wave PAW DFT in our DFT code. rev-vdW-DF2 made the structures and vibrations, from starts that learned potentials proposed, and r²SCAN+rVV10, optB88-vdW and RPBE are single points on those structures. optB88-vdW is close kin to rev-vdW-DF2, so their agreement shows little, and RPBE has no dispersion, so it binds large fragments too weakly. A star marks what is adsorbed. Each fragment is alone in its cell on a clean face, where a film that grows is crowded and rough. Energies are electronic, with no zero-point energy unless they say so. The slab is Pt76, with its lowest 38 atoms held, in a cell of 1.29 nm² by 22.5 Å, with a dipole correction. Its k-mesh is 2×2 shifted for structures and 3×3 shifted for energies, which are extrapolated from a Gaussian smearing of 0.2 eV. Each energy had a search for lower electronic states. rev-vdW-DF2's also tested for a magnet, and the other methods have spin only where it found one. Wavenumbers are with the slab held still, so by the reduced mass the stretch of a bond to one of its atoms is too low, by up to about half where that atom is much the lighter. Reactants and products are each at their lowest found, and apart, from runs that aren't among those timed here. For a metal complex that any cycle doses, a whole silane, H2, O2, O3 and N2O, that is only among the forms in which it lands from the gas. Atoms count as bonded within 1.22 times the sum of their covalent radii plus 0.1 Å, and hollows of different stacking aren't told apart.", "search": "The learned potential PET-MAD began 18 scans and 40 guesses with the bonds half made, and refined the lowest, which it also tried at 24 other places. Another learned potential climbed from 32 copies of the lowest tops. DFT tried 1 of the lowest paths, and a lower one may exist. Moves between sites and conformers are taken to be faster than the step. One calculator jumped between all these structures, which is the likely cause of any warning on its trajectory's energy.", "known_errors": ["Against 15 barriers of small molecules on Ru, Rh, Ir and NiAl, derived from measurements (three are those of functionals that match molecular beams, one of them RPBE), the mean absolute error was 0.41 eV (46% of the mean size) in rev-vdW-DF2, 0.50 (55%) in r²SCAN+rVV10, 0.35 (39%) in optB88-vdW and 0.16 (18%) in RPBE. On average rev-vdW-DF2 put the 7 from the gas 0.56 eV (77%) too low, the 5 splittings on the surface 0.29 eV (31%) too low and the 3 recombinations 0.28 eV (22%) too high. In rev-vdW-DF2, 29 differences between them of over 0.2 eV (0.87 on average) were 58% off, and 86% had the right sign. So rev-vdW-DF2 missed our pass mark (0.2 eV and 25%, with differences under 50% off and 85% right in sign). RPBE met it. Trends between faces are barely tested. No measured case had a halogen, a precursor or a large ligand, or was on Mo or a silicide.", "A random 162 steps were searched again on PET-MAD alone, about three times as hard and from another seed. In rev-vdW-DF2 its top was over 0.1 eV lower (about 14% of a typical barrier) in 24, and that much higher in 11. Only 10 of the lower ones were converged saddles that lead to the products, and those were at most 0.5 eV lower.", "As a test of the program alone, VASP made r²SCAN+rVV10 single points on the same structures for 1099 steps of smaller fragments without spin. Its barriers differed from our DFT code's by a mean 0.004 eV (0.6% of their mean size), and by at most 0.03."], "outcome": "The top is a saddle that was converged on DFT's forces, with a negative curvature along its mode. DFT relaxations from its two sides gave the structures before and after it. Those could stop at 0.05 eV/Å, so either may be a shelf and no true minimum.", "top_above_the_reactants_eV": {"rev-vdW-DF2": 0.51, "r²SCAN+rVV10": 0.57, "optB88-vdW": 0.56, "RPBE": 0.59, "range": "0.08 eV, 14% of their mean size (0.06 eV without RPBE)"}, "reaction_energy_eV": {"rev-vdW-DF2": -0.03, "r²SCAN+rVV10": -0.17, "optB88-vdW": 0.07, "RPBE": 0.16, "range": "0.33 eV, 307% of their mean size (0.24 eV without RPBE)", "signs": "differ"}, "rates": {"about": "By transition-state theory, at kT/h over the highest in free energy of the top and the two sides, with no tunnelling, diffusion or count of equivalent paths. Where two fragments meet, a constant is per site, and is to be multiplied by both coverages. The adsorbate's atoms vibrate harmonically on a rigid slab, with imaginary modes and those under 50 cm⁻¹ raised to that, which understates the entropy of what is loosely bound.", "°C": [200, 300, 400], "forward": {"rev-vdW-DF2_zero_point_change_to_the_top_eV": -0.16, "rev-vdW-DF2_prefactor_over_the_top_at_300_°C_per_s": "1.9e+12", "log10_rate_constant_per_s": {"rev-vdW-DF2": [8.5, 9.2, 9.6], "r²SCAN+rVV10": [7.9, 8.6, 9.2], "optB88-vdW": [8.0, 8.7, 9.3], "RPBE": [7.6, 8.5, 9.0], "range": [0.9, 0.7, 0.6], "range_without_RPBE": [0.6, 0.6, 0.4]}}, "backward": {"rev-vdW-DF2_zero_point_change_to_the_top_eV": -0.01, "rev-vdW-DF2_prefactor_over_the_top_at_300_°C_per_s": "9.3e+12", "log10_rate_constant_per_s": {"rev-vdW-DF2": [7.3, 8.3, 9.0], "r²SCAN+rVV10": [5.2, 6.6, 7.5], "optB88-vdW": [7.8, 8.7, 9.4], "RPBE": [8.4, 9.2, 9.8], "range": [3.2, 2.6, 2.3], "range_without_RPBE": [2.6, 2.1, 1.9]}}}, "in_rev-vdW-DF2": {"apart": {"OOH*": "O to 1 Pt (×2)", "H*": "H to 3 Pt", "O2*": "O to 2 Pt; O to 1 Pt"}, "along_the_path": {"before": {"eV_against_the_top_on_the_structures_mesh": -0.52, "parting_O2–H3_Å": 0.99, "bonded": "O to 1 Pt (×2)"}, "top": {"eV_against_the_top_on_the_structures_mesh": 0.0, "parting_O2–H3_Å": 1.45, "bonded": "O to 1 Pt (×2); H to 1 Pt"}, "after": {"eV_against_the_top_on_the_structures_mesh": -0.42, "parting_O2–H3_Å": 2.86, "bonded": "O to 1 Pt (×2); H to 1 Pt"}}, "at_the_top": {"bonds_to_the_slab_Å": {"O1–Pt(s)": [2.02], "O2–Pt(s)": [2.16], "H3–Pt(s)": [1.68]}, "own_bonds_Å": {"O1–O2": 1.39}, "bader_charge_e": -0.38, "bader_charges_e": {"O1": -0.3, "O2": -0.32, "H3": 0.24}, "work_function_eV": {"clean": 5.95, "with_it": 6.07}, "d_band_centre_of_the_bonded_atoms_when_clean_eV": -2.18, "largest_move_of_a_slab_atom_Å": 0.12, "wavenumbers_cm-1": "812i 159 191 309 353 501 802 867 1248", "structure_Å": "O1 0.00 0.00 1.97; O2 -1.38 0.09 1.99; H3 -1.75 -1.22 1.49; Pt(s) 0.59 -0.33 0.07; Pt(s) -2.03 0.83 0.07; Pt(s) -1.73 -2.07 0.04"}}, "run_times": ["a search for a fragment's poses with the learned potential PET-MAD (79 atoms): 314 s on 16 vCPUs (AMD EPYC).", "a search for a step's saddles with the learned potential PET-MAD (79 atoms): 2,658 s on 16 vCPUs (Intel Xeon).", "rev-vdW-DF2 search for a saddle and its ends in our DFT code, with the learned potential PET-MAD choosing the steps, 2 runs (79 atoms): 528 to 710 s each on 16 vCPUs (AMD EPYC).", "rev-vdW-DF2 relaxation of a slab in our DFT code (76 atoms): 85 s on 16 vCPUs (Intel Xeon).", "rev-vdW-DF2 single point on a slab in our DFT code, with a search for lower electronic states, 3 runs (76 to 79 atoms): 46 to 482 s each on 16 vCPUs (AMD EPYC, Intel Xeon).", "r²SCAN+rVV10 single point on a slab in our DFT code, with a search for lower electronic states, 2 runs (76 to 79 atoms): 208 to 318 s each on 16 vCPUs (AMD EPYC, Intel Xeon).", "optB88-vdW single point on a slab in our DFT code, with a search for lower electronic states, 2 runs (76 to 79 atoms): 66 to 71 s each on 16 vCPUs (AMD EPYC).", "RPBE single point on a slab in our DFT code, with a search for lower electronic states, 2 runs (76 to 79 atoms): 48 to 78 s each on 16 vCPUs (AMD EPYC).", "searches for saddles and their ends with a learned potential, and not DFT (79 atoms): 21 s on one shared H100.", "rev-vdW-DF2 force constants of an adsorbate by finite differences in our DFT code (79 atoms): 847 s on 16 vCPUs (Intel Xeon)."]}